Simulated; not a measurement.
{"formula": "LiMn2Cl6", "space_group": "P1", "property": "relaxed structure and formation energy", "method": {"name": "r²SCAN+U (U = 1.7 eV on Mn)", "program": "dft", "known_error": "On oxides and halides with a U in our tests, it missed measured formation enthalpies by 0.03 eV per atom and volumes by 1% on average. Its competing phases and elements may have used any of our builds. Put on one zero, their energies agreed within 0.13 meV per atom in nine of ten, but about one magnetic run in fifty ended in another state."}, "notes": ["A learned potential took the relaxation's first steps, and DFT finished it. No distortion of lower symmetry was looked for, except any that an order of spins or orbitals brings, so the crystal may be unstable against one.", "The hull is built from a list of measured and predicted phases of these elements, in the same method. Most of those were relaxed by a learned potential and then loosely by DFT, which in a few left the potential's cell as it was.", "The energies of the metals with a U, and of O₂, F₂ and Cl₂, each have a shift that is fitted to measured formation enthalpies.", "A label such as Mn1 counts that element's sites, in the structure's order.", "The formation energy is relative to bcc Li, Mn's fitted energy and Cl₂'s fitted energy.", "Our list of phases has no other structure of this formula, so none was compared.", "Its gap is called direct or indirect in the zone of the magnetic cell, which is twice as large as the crystal's primitive cell and folds its bands.", "In our tests on five chlorides and bromides, the gap in r²SCAN with a U was up to 1.5 eV too narrow.", "r²SCAN+U can choose the wrong magnetic order, or give one to a crystal that really has none.", "With a U, an order of the d orbitals can distort a crystal far more than it really does."], "caution": "Some of these results are doubtful; see the notes after them.", "structure": {"cell": {"a": 6.203, "b": 6.227, "c": 6.75, "alpha": 88.95, "beta": 62.94, "gamma": 61.95}, "sites": [["Li", "1a", 0, 0, 0], ["Mn", "1a", 0.3674, 0.3267, 0.96], ["Mn", "1a", 0.9942, 0.5331, 0.5145], ["Cl", "1a", 0.1931, 0.1154, 0.2129], ["Cl", "1a", 0.2053, 0.2455, 0.7333], ["Cl", "1a", 0.5059, 0.41, 0.2043], ["Cl", "1a", 0.516, 0.5682, 0.7281], ["Cl", "1a", 0.8604, 0.9273, 0.7297], ["Cl", "1a", 0.88, 0.7262, 0.2262]], "relaxed_in": "r²SCAN+U (U = 1.7 eV on Mn)", "before_relaxation": {"source": "a calculated one from the Alexandria database", "space_group": "R3", "cell": {"a": 6.302, "c": 17.422}, "sites": [["Li", "3a", 0, 0, 0], ["Mn", "3a", 0, 0, 0.3236], ["Mn", "3a", 0, 0, 0.5045], ["Cl", "9b", 0.0049, 0.3463, 0.9144], ["Cl", "9b", 0.0357, 0.6745, 0.0774]]}}, "values": {"formation_energy_eV_per_atom": -1.529, "energy_above_hull_meV_per_atom": 37, "band_gap_eV": 0.68, "gap_is_direct": false, "least_direct_gap_eV": 0.71, "density_g_per_cm3": 2.76, "volume_Å3_per_atom": 22.05, "magnetic_order": "antiferromagnetic", "kind_of_order_is_decided_in_this_method": true, "net_moment_μB_per_formula_unit": 0.0, "dimensions_of_bonding": 3, "is_polar": true, "nearest_neighbours_Å": {"Mn–Cl": 2.32, "Li–Cl": 2.42}, "neighbours": {"Li": "6 Cl at 2.42 to 2.75 Å [LiCl₆ octahedron, uneven bonds, angles 80 to 99°]", "Mn1": "6 Cl at 2.32 to 2.59 Å [MnCl₆ octahedron, uneven bonds, angles 86 to 93°]", "Mn2": "6 Cl at 2.44 to 2.71 Å [MnCl₆ octahedron, uneven bonds, angles 75 to 98°]", "Cl1": "2 Mn at 2.32 and 2.71 Å and 1 Li at 2.54 Å", "Cl2, Cl4 and Cl5": "2 Mn at 2.34 to 2.57 Å and 1 Li at 2.47 to 2.75 Å", "Cl3 and Cl6": "2 Mn at 2.34 to 2.60 Å and 1 Li at 2.42 to 2.60 Å"}, "shortest_distances_of_other_pairs_Å": {"Mn–Mn": 3.24, "Li–Mn": 3.61}, "lowest_mixture_of_other_formulas": [{"formula": "LiMnCl4", "space_group": "P-1", "share_of_atoms": 0.667, "formation_energy_eV_per_atom": -1.53, "structure_is_from": "Alexandria"}, {"formula": "MnCl2", "space_group": "R-3m", "share_of_atoms": 0.333, "formation_energy_eV_per_atom": -1.637, "structure_is_from": "the Materials Project"}], "energy_above_that_mixture_meV_per_atom": 37}, "notes_on_the_results": {"notes": ["The crystal's relaxation began in space group R3 with 9 atoms in the primitive cell, and didn't keep that symmetry.", "Through its 6 Cl, Li shares edges with 3 Mn, and corners with 6 Mn. Through its 6 Cl, Mn1 shares a face with 1 Mn, edges with 3 Li, and corners with 3 Mn (Mn–Cl–Mn 128 to 131°). Through its 6 Cl, Mn2 shares a face with 1 Mn, and corners with 6 Li and 3 Mn (Mn–Cl–Mn 128 to 131°).", "Against the structure on which the magnetic orders were first compared, the lowest one's relaxation strains the crystal by up to 4.3% and shifts atoms by up to 0.12 Å.", "Occupations of the d shells' natural orbitals, out of 1 for each spin, with U = 1.7 eV on Mn: Mn1, majority 1.00 × 3, 0.99, 0.64 and minority 0.23, 0.15, 0.06, 0.05 × 2; Mn2, majority 1.00 × 3, 0.99, 0.98 and minority 0.10, 0.09, 0.03 × 2, 0.02.", "The electrons with a U may settle in several states, and this is the lowest that a search found in this cell. The orbitals with a U have less symmetry than the starting structure, and the atoms were free to follow."]}, "run_times": {"relaxation_and_ground_state": ["The learned potential PET-OMat, first guess at the structure, which DFT may not use (9 atoms): 10 s on 4 vCPUs (AMD EPYC).", "r²SCAN+U single point, 23 runs (spin-polarised): from 18 s (9 atoms, 100 k-points, light settings) to 63 s (9 atoms, 4×4×4 k-mesh) on 4 vCPUs (Intel Xeon), summing to 13 min.", "r²SCAN+U single point, 31 runs (spin-polarised): from 5 s (18 atoms, 32 k-points, light settings) to 81 s (18 atoms, 108 k-points) on 16 vCPUs, summing to 13 min.", "r²SCAN+U search for the lowest filling of the orbitals, 3 runs (spin-polarised, light settings): from 19 s (9 atoms, 16 k-points) to 36 s (18 atoms, 8 k-points) on 4 vCPUs (Intel Xeon), summing to 90 s.", "r²SCAN+U relaxation, 6 runs (spin-polarised): from 26 s (9 atoms, 6×6×6 k-mesh, 6 steps) to 5.4 min (18 atoms, 108 k-points, 15 steps) on 16 vCPUs (Intel Xeon), summing to 14 min.", "r²SCAN+U single point (18 atoms, 50 k-points, spin-polarised, light settings): 68 s on 4 vCPUs (Intel Xeon).", "r²SCAN+U single point (36 atoms, 32 k-points, spin-polarised, light settings): 3.2 min on 16 vCPUs (Intel Xeon).", "r²SCAN+U single point with band energies, 2 runs (18 atoms, 108 k-points, spin-polarised): 47 s (bands at 193 k-points) and 73 s (bands at 81 k-points) on 16 vCPUs.", "Together these used 9.7 vCPU-hours."]}}